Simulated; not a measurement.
{"formula": "Sr5Mo2N7", "space_group": "P-1", "property": "Seebeck coefficient against doping and temperature", "of": {"carriers": "electrons"}, "method": {"name": "Boltzmann equation at a constant relaxation time, on HSE06's bands with spin–orbit coupling, as our own script fitted them to its levels and r²SCAN's", "program": "The DFT code and BoltzTraP2 26.3.1", "known_error": "In our only tests with gaps over 1 eV in r²SCAN, on three oxides and TiCoSb, whose gaps reach 2.2 eV, it fell short of all 14 measured coefficients, typically by a third. Our checks add no k-points between the lines that a note describes, so a value can occasionally be off by several times what they show, above all where many bands cross near an edge, as in a supercell."}, "notes": ["Each mass is that of one parabolic band with as many electrons and the same conductivity or Seebeck coefficient.", "The values without an axis are for grains of all orientations side by side. In so low a symmetry the axes are the conductivity's principal ones, which are found anew at each doping and temperature.", "While one sign of carrier conducts, the coefficient depends on how the relaxation time changes with energy, and not on its length. The second set of values has scattering in proportion to the density of states, which in doped crystals missed measurements by more, nearly always falling short, and sometimes had the wrong sign.", "The highest power factor is sought among the dopings of 10¹⁷ to 10²¹ per cm³ that give the coefficient the carriers' own sign, and leave the Fermi level within 0.5 eV of the gap.", "Doping only moves the Fermi level in the static crystal's bands, which is crude at 10²¹ per cm³. Phonon drag and polarons are left out, and whether the crystal can be so doped or so heated isn't calculated.", "The remaining notes are on the crystal's structure and ground state.", "The gap in r²SCAN is typically 20 to 30% too narrow, by our tests."], "structure": {"cell": {"a": 6.453, "b": 9.26, "c": 9.316, "alpha": 64.71, "beta": 83.38, "gamma": 89.38}, "sites": [["Sr", "2i", 0.0959, 0.2087, 0.4241], ["Sr", "2i", 0.2057, 0.4158, 0.6483], ["Sr", "2i", 0.237, 0.0115, 0.0595], ["Sr", "2i", 0.3473, 0.5904, 0.1746], ["Sr", "2i", 0.3972, 0.845, 0.7383], ["Mo", "2i", 0.0783, 0.3563, 0.0252], ["Mo", "2i", 0.3802, 0.785, 0.4134], ["N", "2i", 0.0318, 0.5518, 0.8234], ["N", "2i", 0.0892, 0.8082, 0.9645], ["N", "2i", 0.15, 0.6729, 0.3989], ["N", "2i", 0.2694, 0.9491, 0.4584], ["N", "2i", 0.3476, 0.2991, 0.0514], ["N", "2i", 0.451, 0.1359, 0.783], ["N", "2i", 0.4672, 0.3465, 0.4223]], "relaxed_in": "r²SCAN", "starting_structure": "a measured one from the Crystallography Open Database"}, "values": {"net_doping_per_cm3": [1e+18, 1e+19, 1e+20, 1e+21], "seebeck_coefficient_microvolt_per_K": {"300 K": [-617, -419, -228, -72], "600 K": [-700, -502, -306, -121], "900 K": [-740, -542, -344, -150]}, "seebeck_coefficient_with_scattering_by_density_of_states_microvolt_per_K": {"300 K": [-549, -353, -169, -39], "600 K": [-649, -451, -257, -89], "900 K": [-703, -504, -308, -126]}, "seebeck_coefficient_by_axis_microvolt_per_K": {"best conducting": {"300 K": [-609, -412, -222, -67], "600 K": [-692, -494, -297, -110], "900 K": [-730, -531, -333, null]}, "second": {"300 K": [-615, -417, -226, -76], "600 K": [-712, -514, -318, -138], "900 K": [-756, -558, -360, -168]}, "third": {"300 K": [-630, -432, -238, -76], "600 K": [-700, -502, -305, -118], "900 K": [-736, -538, -340, -144]}}, "conductivity_over_relaxation_time_1e18_per_ohm_m_s": {"300 K": [0.015, 0.15, 1.5, 11], "600 K": [0.012, 0.12, 1.2, 9.8], "900 K": [0.0098, 0.098, 0.96, 8.3]}, "conductivity_over_relaxation_time_by_axis_1e18_per_ohm_m_s": {"best conducting": {"300 K": [0.02, 0.2, 1.9, 14], "600 K": [0.015, 0.15, 1.4, 11], "900 K": [0.011, 0.11, 1.1, null]}, "second": {"300 K": [0.014, 0.14, 1.3, 10], "600 K": [0.011, 0.11, 1.1, 9.6], "900 K": [0.0097, 0.097, 0.96, 8.8]}, "third": {"300 K": [0.012, 0.12, 1.2, 9.6], "600 K": [0.01, 0.1, 1.0, 8.3], "900 K": [0.0082, 0.082, 0.81, 6.9]}}, "undoped_seebeck_coefficient_microvolt_per_K": {"900 K": -998}, "undoped_seebeck_coefficient_with_scattering_by_density_of_states_microvolt_per_K": {"900 K": -1110}, "undoped_seebeck_coefficient_by_axis_microvolt_per_K": {"best conducting": {"900 K": -956}, "second": {"900 K": -880}, "third": {"900 K": -1224}}, "undoped_conductivity_over_relaxation_time_1e18_per_ohm_m_s": {"900 K": 1.6e-05}, "undoped_conductivity_over_relaxation_time_by_axis_1e18_per_ohm_m_s": {"best conducting": {"900 K": 1.9e-05}, "second": {"900 K": 1.7e-05}, "third": {"900 K": 1.3e-05}}, "undoped_carriers_of_each_sign_per_cm3": {"900 K": 1500000000000000.0}, "fermi_level_above_the_conduction_band_bottom_eV": {"300 K": [-0.12, -0.06, 0.01, 0.12], "600 K": [-0.3, -0.18, -0.06, 0.1], "900 K": [-0.5, -0.33, -0.14, 0.06]}, "conductivity_mass_in_electron_masses": {"300 K": [1.8, 1.8, 1.9, 2.5], "600 K": [2.3, 2.3, 2.4, 2.9], "900 K": [2.9, 2.9, 2.9, 3.4]}, "seebeck_mass_in_electron_masses": {"300 K": [2.6, 2.6, 2.6, 2.5], "600 K": [2.5, 2.5, 2.5, 2.3], "900 K": [2.3, 2.3, 2.2, 2.0]}, "highest_power_factor_over_relaxation_time_1e10_W_per_m_K2_s": {"300 K": 8.8, "600 K": 16, "900 K": 20}, "doping_at_that_power_factor_per_cm3": {"300 K": 3e+20, "600 K": 5e+20, "900 K": 7e+20}, "seebeck_coefficient_at_that_power_factor_microvolt_per_K": {"300 K": -158, "600 K": -174, "900 K": -185}, "gap_of_these_bands_eV": 2.09}, "ground_state": {"method": "r²SCAN", "program": "dft", "energy_above_hull_meV_per_atom": 0, "magnetic_order": "none"}, "notes_on_the_results": {"notes": ["The bands are r²SCAN's, corrected by a fit to HSE06's own levels at 49 k-points. Near the edges the fit misses a point that is left out of it by about 9 meV, on average.", "The bands have a gap of 2.09 eV, against a gap of 1.42 eV in r²SCAN with spin–orbit coupling.", "Within 0.3 eV of their bottom, the conduction bands have minima at the zone-boundary point k = (0.5, −0.5, 0) (one valley), at the zone-boundary point k = (0.5, 0, 0.5) (one valley, 0.01 eV higher), at the zone-boundary point k = (0.5, 0, 0) (one valley, 0.15 eV higher) and at a point near k = (0.42, −0.29, 0.27) (2 valleys, 0.20 eV higher). Here k is in the reciprocal axes of the conventional cell. Valleys with a barrier of under 15 meV between them count as one. Where two bands cross, the interpolation can make the crossing look like a valley.", "The sums count the calculated bands' states within 1.2 eV of the band edges, with BoltzTraP2's limit on the Fermi function's argument (fd._FD_XMAX) set to 60. For the second set, our script finds the mean squared velocity at each energy in bins of 0.005 meV, on up to eight randomly shifted k-meshes.", "BoltzTraP2 interpolated the bands from 1,156 k-points that symmetry leaves distinct, and misses further points near the edges by about 1 meV. The crystal's lattice planes lie up to 8.4 Å apart, so each k-point near a band edge was put on a line of 16 across the zone, at right angles to those planes. As a check, the sums were repeated with lines of half as many, and with a Fourier series that is smoother from one line to the next, each time with other random shifts. That changes the given tables of Seebeck coefficients and conductivities by 5% or less, with a coefficient's size taken as at least 86 μV/K and at most 500. Any that it changes by over 5%, or doesn't give, is null, as is an axis's coefficient wherever its conductivity is. So is any mass or power factor that rests on one, or itself changes by over 10%, or whose best doping isn't settled.", "The undoped values hang on the gap, and the coefficient above all on the assumption that electrons and holes have the same relaxation time. At 900 K they hold only for a perfect crystal, since a real one's defects can outnumber so few carriers. At 300 and 600 K so few carriers cross the gap that they aren't given."]}, "run_times": {"this_property": ["r²SCAN+SOC single point with band energies, 6 runs (28 atoms, 24 k-points): from 41 s (bands at 7 k-points) to 2.0 min (bands at 54 k-points) on 16 vCPUs, summing to 8.8 min.", "Gaussian-process model of a hybrid's correction to the bands, 4 runs: 2 to 3 s each on 4 vCPUs (AMD EPYC), summing to 9 s.", "HSE06+SOC single point with band energies, 7 runs (28 atoms, 12 k-points, bands at 6 k-points, light settings): 2.6 to 3.7 min each on 32 vCPUs (Intel Xeon), summing to 21 min.", "r²SCAN+SOC single point with band energies, 15 runs (28 atoms, 24 k-points): from 75 s to 12 min (both of those: bands at 63 k-points) on 16 vCPUs (Intel Xeon), summing to 42 min.", "BoltzTraP2, band interpolation and Boltzmann transport, 3 runs (28 atoms, 9 bands): from 10 s (580 irreducible k-points) to 20 s (1,156 irreducible k-points) on 4 vCPUs (AMD EPYC), summing to 45 s.", "BoltzTraP2, band interpolation and search for valleys (28 atoms, 9 bands, 212 irreducible k-points): 3 s on 4 vCPUs (AMD EPYC).", "Together these used 25 vCPU-hours."]}}